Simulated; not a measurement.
{"formula": "Mo3Al2C", "space_group": "P4_132", "property": "dilute substitutional solute", "of": {"solute": "Au"}, "method": {"name": "r²SCAN supercell, relaxed in a fixed cell and corrected for its strain", "program": "dft", "known_error": "In pure non-magnetic metals, plain r²SCAN missed 22 measured heats of solution by 0.13 eV on average and up to 0.5, 32 changes of volume by 0.6 Å³ and up to 3.8, with transition metals' the worst, and 18 bindings with a vacancy by 0.07 eV and up to 0.2, and all three heats at saturation were 0.3 to 0.7 eV too high; no compound was checked."}, "notes": ["One atom of Au took the place of one of Al or Mo or C in a supercell of 48 atoms that repeats every 9.7 Å, and the atoms were relaxed in the fixed cell. Each of three unlike sites was calculated."], "structure": {"cell": {"a": 6.853}, "sites": [["Mo", "12d", 0.125, 0.2015, 0.4515], ["Al", "8c", 0.0668, 0.0668, 0.0668], ["C", "4a", 0.375, 0.375, 0.375]], "relaxed_in": "r²SCAN", "starting_structure": "a calculated one from the Materials Project"}, "values": {"replaces": "Al", "heat_of_solution_from_its_element_eV": -0.63, "chemical_potential_of_the_replaced_atom_for_that_heat_from_its_element_eV": -0.44, "heat_of_solution_at_saturation_eV": -0.06, "change_of_volume_Å3_per_solute_atom": 2.3}, "ground_state": {"method": "r²SCAN", "program": "dft", "energy_above_hull_meV_per_atom": 61, "magnetic_order": "none"}, "notes_on_the_results": {"notes": ["Its heat of solution on Al is −0.63 eV, counted from fcc Au (space group Fm-3m), so dissolving it gives off heat. By these energies the host lies above a mixture of other phases, and so can't grow in equilibrium. The conditions that those would set stand in for its growth, with a chemical potential, counted from the element at 0 K, of −0.44 eV for Al. The heat would be 1.63 eV on Mo and 4.26 eV on C. At saturation the heat on Al is −0.06 eV, with chemical potentials, counted from the elements at 0 K, of −0.57 eV for Au and −0.44 eV for Al, in equilibrium with solid Mo₃Al from the Materials Project, solid Mo₃Al₈ from the Materials Project and solid AuAl₂ from the Materials Project. With little or no cost even then, it may dissolve far beyond the dilute limit, or form a compound that isn't listed. The host lies 61 meV per atom above its competing phases of other formulas, and is taken as level with them for the chemical potentials, which is a convention: setting them by the host and some of those phases could move a heat by many times that much.", "With the Au on Al, relaxing moves the nearest atoms: 3 Al by 0.07 Å inwards; 9 Mo by 0.05 to 0.16 Å outwards. The Au ends 0.04 Å off the site, and as nearest neighbours has 3 Al at 2.49 Å and 9 Mo at 2.85 to 3.06 Å. By the cell's stress and the host's bulk modulus, each atom of Au would swell the crystal by 2.3 Å³, or 17% of a mean atom's volume. The solute is set against the supercell relaxed without it, which lies 0.06 eV under the undistorted crystal. This state has no moments, and no run started with one on the solute.", "On Mo the Au would change the volume by +3.7 Å³, and has 2 C at 2.35 Å and 2 Al at 2.73 Å. On C it would change the volume by +26.6 Å³, and has 6 Mo at 2.49 Å.", "No site between the atoms was calculated. Each cell was relaxed again after the Au had been pushed 0.3 Å off its place, so that no symmetry could hold it. That gained no more than 0.02 eV. A lower form may still have been missed. Zero-point motion and the entropy of vibrations are left out."]}, "run_times": {"this_property": ["Choice of a supercell: 2 s on 16 vCPUs (AMD EPYC).", "r²SCAN single point (24 atoms, 432 k-points): 35 s on 4 vCPUs (Intel Xeon 6975P-C).", "r²SCAN single point, 10 runs: from 13 s (24 atoms, 432 k-points) to 1.9 min (48 atoms, 6×6×6 k-mesh) on 16 vCPUs (AMD EPYC), summing to 8.3 min.", "r²SCAN relaxation in a fixed cell, 9 runs (48 atoms, 3×3×3 k-mesh): from 19 s (5 steps) to 50 s (7 steps) on 16 vCPUs (AMD EPYC), summing to 5.1 min.", "Together these used 3.6 vCPU-hours.", "Its runs, timed or not, include those on the perfect crystal, but not any shared ones behind its elements' energies and its competing phases."]}}